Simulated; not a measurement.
{"material": "amorphous As₁₇Te₈₃", "nominal_atomic_percent": {"As": 17.0, "Te": 83.0}, "how_its_cells_were_made": "A learned potential (a NEP) cooled 6 melts of about 100 atoms (starting temperature 1200 K) at 0.7 to 2.1 K/ps, under 0.3 GPa, and another, PET-MAD, annealed them. VASP, in r²SCAN+rVV10 without spin, then relaxed each glass's atoms and volume at 0 K. The melts were cooled under a load, which was chosen to bring six trial glasses near their measured densities. So fast a quench leaves more disorder than a real glass has, and the composition may really crystallise or unmix.", "cell": "Number 3 of 6. One cell's values scatter about the glass's.", "atoms_in_the_cell": {"As": 18, "Te": 85}, "structure": {"method": "A learned potential's quench, last relaxed in r²SCAN+rVV10 by our DFT code.", "cubic_cell_side_angstrom": 15.324, "positions_angstrom": {"As": [[10.21, 11.11, 7.53], [11.55, 2.69, 12.69], [13.67, 11.7, 11.24], [6.89, 1.27, 13.92], [11.65, 3.82, 7.33], [8.44, 11.01, 9.24], [7.03, 9.32, 8.07], [4.28, 2.73, 5.2], [8.4, 11.49, 12.7], [5.13, 2.87, 13.05], [9.21, 5.92, 9.3], [1.25, 6.71, 14.89], [1.81, 11.2, 7.37], [1.19, 10.57, 2.68], [3.06, 9.0, 2.09], [0.57, 1.99, 3.65], [3.86, 14.66, 6.21], [3.5, 1.59, 7.26]], "Te": [[13.96, 15.11, 2.39], [1.64, 4.07, 14.98], [13.65, 9.14, 11.6], [5.9, 1.55, 8.34], [5.89, 14.17, 10.72], [6.81, 6.45, 2.46], [9.53, 14.78, 2.43], [2.09, 1.15, 11.16], [12.6, 9.27, 1.72], [6.21, 4.87, 11.8], [4.63, 11.14, 0.19], [1.78, 6.72, 2.13], [13.79, 0.37, 9.51], [10.35, 4.5, 2.98], [13.27, 4.71, 12.65], [9.53, 13.64, 15.23], [13.22, 6.4, 1.06], [14.41, 4.21, 6.9], [6.15, 8.07, 10.21], [2.36, 12.57, 1.26], [8.09, 2.3, 0.7], [8.63, 7.45, 7.15], [6.65, 13.69, 8.05], [3.99, 11.1, 8.79], [1.74, 14.2, 4.71], [5.72, 4.45, 8.87], [2.82, 5.12, 8.86], [5.62, 0.06, 4.21], [2.43, 0.94, 0.59], [7.34, 8.97, 3.81], [11.99, 12.49, 9.1], [8.68, 1.13, 5.3], [3.53, 7.5, 13.85], [14.09, 3.66, 0.22], [0.97, 8.78, 10.73], [15.22, 9.64, 0.37], [7.76, 10.16, 14.9], [7.77, 4.53, 4.27], [12.48, 11.99, 13.53], [15.31, 12.37, 14.87], [10.09, 13.87, 10.65], [4.8, 4.38, 15.16], [13.96, 10.09, 8.02], [9.24, 15.01, 8.24], [12.85, 14.79, 5.49], [2.54, 9.84, 12.78], [4.33, 8.75, 4.38], [11.26, 1.75, 4.69], [8.81, 3.68, 8.05], [14.93, 1.28, 6.09], [11.48, 1.88, 9.18], [14.08, 3.81, 3.11], [1.28, 13.83, 10.78], [5.98, 11.56, 11.58], [0.03, 6.56, 8.13], [11.81, 14.81, 14.09], [11.39, 8.75, 7.8], [11.33, 6.41, 4.76], [11.84, 5.79, 9.04], [8.36, 1.54, 11.78], [7.34, 7.55, 14.03], [5.17, 2.25, 1.58], [9.52, 9.62, 11.22], [2.96, 11.6, 4.95], [7.86, 11.88, 5.28], [13.88, 11.06, 5.44], [3.56, 14.86, 13.75], [9.35, 4.09, 12.25], [15.16, 2.74, 10.6], [11.02, 2.2, 15.26], [10.72, 12.68, 3.87], [1.21, 13.78, 7.92], [9.01, 6.3, 0.52], [6.26, 12.86, 3.28], [15.02, 0.24, 15.14], [2.02, 3.92, 4.67], [5.74, 13.68, 15.03], [3.69, 8.21, 8.91], [11.66, 6.66, 14.07], [2.06, 4.61, 11.49], [10.35, 8.75, 3.7], [14.69, 8.61, 4.27], [5.11, 5.08, 5.94], [13.03, 12.46, 2.11], [1.43, 7.84, 6.05]]}}, "density": {"method": "The volume that VASP's r²SCAN+rVV10 gave after the learned potential's quench.", "known_error": "It was about 4% under the measured density in 32 chalcogenide glasses and films.", "g_per_cm3": 5.63}, "thermal_conductivity": {"method": "Calculated by the harmonic theory of Allen and Feldman, in r²SCAN+rVV10 without spin, by our plane-wave PAW DFT code. That relaxed the cell's atoms again at its volume, to 0.003 eV/Å, and found its force constants by perturbation theory, at 300 eV and Γ. They were interpolated to 4×4×4 wavevectors. The long-ranged forces of the Born charges are left out in this cell, where the filled and empty levels at that k-point, which may be a defect's, lie within 0.5 eV, and the levels there are smeared by 0.05 eV. A mode's diffusivity sums its couplings to the others by the heat flux, and we gave that sum's delta function a Gaussian's standard deviation of 0.25 meV, which is four spacings of the lower half of the modes. The modes have Bose–Einstein statistics, and the structure is frozen at every temperature. Anharmonicity, the long free paths of sound waves, any electrons' heat and a film's interfaces are left out.", "known_error": "It usually reads low, and it failed its check on changes. For about 35 chalcogenide glasses and films at room temperature, it gave a median of about 0.75 of the measured value, and 0.6 to 1.15 for eight in ten. Most bulk selenides read about 0.7, as did Ge₂Sb₂Te₅, the best-measured film, while one laboratory's films and two Te-rich glasses mostly read high. It followed the changes among bulk Ge–Ga–Se glasses, but among like tellurides it did worse than assuming none. Other temperatures are unchecked, and many such glasses soften or crystallise below 600 K.", "cautions": ["Some of these results are doubtful; see the notes after them."], "at_300_k_w_per_m_k": 0.141, "along_x_y_and_z_at_300_k_w_per_m_k": [0.159, 0.15, 0.114], "by_temperature_w_per_m_k": {"100 K": 0.134, "150 K": 0.138, "200 K": 0.14, "250 K": 0.14, "300 K": 0.141, "400 K": 0.141, "500 K": 0.142, "600 K": 0.142}, "notes_on_the_results": {"cautions": ["In this cell, some interpolated modes away from Γ are imaginary, and are left out."]}}, "notes_on_the_results": {"remarks": ["2 of the 6 melts showed Bragg peaks at first, and ended amorphous only when cooled again, faster."]}, "run_times": ["r²SCAN+rVV10 relaxation, perturbation theory and Allen–Feldman sums in our DFT code (103 atoms): 4,142 s on 16 vCPUs (AMD EPYC)."]}